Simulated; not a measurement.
{"material": "amorphous Ta₆₀Zr₄₀ oxide", "nominal_atomic_percent": {"O": 69.7, "Ta": 18.18, "Zr": 12.12}, "how_its_cells_were_made": "The learned potential PET-MAD-S 1.6 cooled 6 melts of about 99 atoms (starting temperature 4100 to 4500 K) at 91 to 99 K/ps, with its pressure corrected to DFT's, to 45% of their starting temperature, and then to 300 K in a few ps. VASP, in r²SCAN+rVV10 without spin, then relaxed each glass's atoms and volume at 0 K. Springs kept the hot anions from pairing. So fast a quench leaves more disorder than a real glass has, and the composition may really crystallise or unmix.", "cell": "Number 6 of 6. One cell's values scatter about the glass's.", "atoms_in_the_cell": {"O": 69, "Ta": 18, "Zr": 12}, "structure": {"method": "A learned potential's quench, last relaxed in r²SCAN+rVV10 by our DFT code.", "cubic_cell_side_angstrom": 10.917, "positions_angstrom": {"O": [[3.2, 6.76, 1.28], [1.0, 7.79, 1.98], [8.02, 0.22, 5.44], [9.99, 8.43, 9.33], [7.46, 9.22, 3.6], [6.06, 9.59, 8.03], [6.7, 10.89, 1.69], [1.51, 1.05, 5.32], [6.87, 7.86, 10.6], [3.71, 7.62, 3.69], [2.07, 9.54, 0.38], [1.3, 4.65, 2.33], [3.65, 9.85, 6.88], [3.67, 2.14, 0.07], [3.7, 9.36, 9.35], [8.05, 6.78, 2.47], [4.55, 7.61, 6.18], [5.95, 2.16, 1.22], [0.09, 2.68, 10.0], [5.29, 0.28, 10.01], [4.23, 3.62, 9.05], [6.9, 4.88, 8.2], [4.97, 6.82, 8.55], [1.09, 7.29, 10.31], [2.04, 9.97, 3.45], [7.02, 8.19, 5.82], [10.0, 1.86, 4.41], [10.39, 5.42, 9.08], [4.92, 10.36, 4.0], [5.28, 5.37, 10.89], [7.93, 5.23, 10.65], [7.43, 2.86, 6.6], [6.0, 6.35, 4.32], [7.59, 7.13, 8.22], [5.09, 4.52, 6.51], [9.64, 7.81, 4.51], [4.07, 10.61, 1.49], [6.45, 1.79, 4.0], [10.42, 0.05, 10.1], [3.83, 4.14, 1.65], [10.1, 3.74, 6.16], [8.74, 1.83, 0.07], [1.95, 4.58, 10.47], [5.22, 1.56, 7.15], [10.17, 6.6, 6.95], [1.77, 3.06, 7.57], [10.44, 1.31, 7.33], [6.36, 4.71, 2.51], [9.41, 8.5, 1.3], [1.94, 7.45, 7.78], [5.55, 8.02, 2.16], [9.99, 3.29, 1.61], [0.96, 2.01, 2.68], [6.41, 2.7, 9.78], [3.08, 0.88, 8.83], [3.75, 1.94, 3.19], [7.84, 10.06, 10.72], [7.87, 0.61, 8.81], [9.0, 9.37, 7.12], [10.48, 5.8, 0.9], [8.4, 3.52, 3.79], [10.79, 10.67, 1.88], [1.2, 3.6, 4.62], [9.85, 5.35, 3.63], [1.69, 1.1, 0.03], [7.84, 5.46, 5.71], [3.64, 4.84, 4.06], [10.31, 10.18, 4.62], [8.99, 3.31, 8.76]], "Ta": [[0.67, 0.23, 3.76], [5.7, 3.34, 7.74], [5.27, 0.84, 2.85], [9.54, 1.47, 8.96], [0.67, 2.47, 6.23], [8.64, 9.23, 5.27], [5.03, 3.43, 0.06], [3.28, 10.91, 10.67], [7.63, 5.39, 3.68], [0.14, 7.1, 8.48], [3.7, 8.11, 7.83], [1.53, 5.95, 0.73], [2.73, 3.56, 3.16], [6.99, 0.92, 10.82], [10.47, 3.57, 3.44], [8.0, 2.0, 5.06], [4.69, 10.91, 8.02], [6.59, 6.24, 9.79]], "Zr": [[10.81, 1.45, 0.86], [6.18, 6.39, 6.64], [10.12, 7.17, 2.71], [9.01, 4.9, 7.33], [3.01, 8.73, 2.22], [5.56, 8.47, 4.34], [2.2, 2.72, 9.55], [7.34, 8.85, 1.54], [7.88, 9.15, 8.77], [4.68, 5.94, 2.59], [0.04, 9.15, 0.2], [9.63, 4.28, 10.68]]}}, "density": {"method": "The volume that VASP's r²SCAN+rVV10 gave after the learned potential's quench.", "known_error": "It was 4% from the measured density (root mean square) in 45 oxide glasses and dense films.", "g_per_cm3": 6.96}, "thermal_conductivity": {"method": "Calculated by the harmonic theory of Allen and Feldman, in r²SCAN+rVV10 without spin, by our plane-wave PAW DFT code. That relaxed the cell's atoms again at its volume, to 0.003 eV/Å, and found its force constants by perturbation theory, at 500 eV and Γ. They were interpolated to 4×4×4 wavevectors, with the long-ranged forces of the Born charges. A mode's diffusivity sums its couplings to the others by the heat flux, and we gave that sum's delta function a Gaussian's standard deviation of 1.1 meV, which is four spacings of the lower half of the modes. The modes have Bose–Einstein statistics, and the structure is frozen at every temperature. Anharmonicity, the long free paths of sound waves, any electrons' heat and a film's interfaces are left out.", "known_error": "It usually reads low, and it failed its check on films. For about 55 bulk oxide glasses at room temperature, it gave a median 0.8 of the measured value, and 0.65 to 1.1 for eight in ten. About a quarter of those were measured as diffusivities, which we multiplied by our own heat capacities. For 19 oxide and nitride films the median was 0.8 too, but that range was 0.5 to 1.6, and it predicted the changes between one laboratory's films no better than assuming none. In–Zn and In–Ga–Zn oxides read 0.45 to 0.75, and no oxide of Hf or Zr could be checked. Other temperatures are nearly unchecked, and the cold values can be much lower still, as Si₃N₄'s was at 100 K.", "at_300_k_w_per_m_k": 0.784, "along_x_y_and_z_at_300_k_w_per_m_k": [0.792, 0.848, 0.712], "by_temperature_w_per_m_k": {"100 K": 0.373, "150 K": 0.523, "200 K": 0.637, "250 K": 0.721, "300 K": 0.784, "400 K": 0.865, "500 K": 0.912, "600 K": 0.941}}, "dielectric_response": {"method": "Perturbation theory in r²SCAN+rVV10 by our DFT code, on a shifted 2×2×2 mesh, with the ions' part from the harmonic modes at Γ. One soft mode can dominate that part in a cell.", "known_error": "These weren't themselves checked against measurements. In 356 oxide cells both constants were a median 2% above those of a method in VASP, whose static constant erred by about 25% against measured oxides. That one was 1.6 to 1.8 times too high for five of nine films with much La or Zr, and only 0.4 to 0.6 of the four highest measured constants, those of Nb₂O₅, SrTa₂O₆, LaLuO₃ and a bismuth borate.", "electronic_dielectric_constant": 4.48, "static_dielectric_constant": 20.2, "mean_born_charges_e": {"O": -2.51, "Ta": 6.05, "Zr": 5.37}}, "run_times": ["r²SCAN+rVV10 relaxation, perturbation theory with a field and Allen–Feldman sums in our DFT code (99 atoms): 593 s on 16 vCPUs (AMD EPYC)."]}